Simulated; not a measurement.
{"formula": "C11H11N3O6S", "space_group": "Cc", "property": "electric field gradients and quadrupole couplings", "method": {"name": "r²SCAN+rVV10", "program": "dft", "known_error": "In our tests on 74 crystals, 83 quadrupole couplings of various elements lay typically 10% from the measured ones, and within 25% four times in five, though small ones can be far off."}, "notes": ["The gradients are for atoms at rest. Vzz is the tensor's principal value of largest size. A coupling is the size of eQVzz/h, for the isotope's tabulated quadrupole moment Q (Stone, IAEA, INDC(NDS)-0833, 2021). A site's number counts its element's sites in the structure's order.", "Our tests had no ²H, and no ¹⁴N in a molecule. Where water or a CH₃, NH₃ or NH₄ group turns, a measured coupling is an average, and can be far smaller."], "caution": "Some of these results are doubtful; see the notes after them.", "values": {"sites": {"C1": {"Vzz_1e21_V_per_m2": 2.98, "asymmetry": 0.13}, "C2": {"Vzz_1e21_V_per_m2": -1.7, "asymmetry": 0.17}, "C3": {"Vzz_1e21_V_per_m2": -4.05, "asymmetry": 0.88}, "C4": {"Vzz_1e21_V_per_m2": 2.36, "asymmetry": 0.37}, "C5": {"Vzz_1e21_V_per_m2": 4.73, "asymmetry": 0.25}, "C6": {"Vzz_1e21_V_per_m2": 2.25, "asymmetry": 0.98}, "C7": {"Vzz_1e21_V_per_m2": -3.63, "asymmetry": 0.23}, "C8": {"Vzz_1e21_V_per_m2": 2.6, "asymmetry": 0.37}, "C9": {"Vzz_1e21_V_per_m2": 2.18, "asymmetry": 0.15}, "C10": {"Vzz_1e21_V_per_m2": 2.08, "asymmetry": 0.22}, "C11": {"Vzz_1e21_V_per_m2": 2.83, "asymmetry": 0.16}, "H1": {"Vzz_1e21_V_per_m2": 2.73, "asymmetry": 0.08, "isotope": "2H", "quadrupole_coupling_size_MHz": 0.189, "highest_NQR_line_MHz": 0.145}, "H2": {"Vzz_1e21_V_per_m2": 2.86, "asymmetry": 0.06, "isotope": "2H", "quadrupole_coupling_size_MHz": 0.198, "highest_NQR_line_MHz": 0.151}, "H3": {"Vzz_1e21_V_per_m2": 2.86, "asymmetry": 0.07, "isotope": "2H", "quadrupole_coupling_size_MHz": 0.198, "highest_NQR_line_MHz": 0.152}, "H4": {"Vzz_1e21_V_per_m2": 2.25, "asymmetry": 0.24, "isotope": "2H", "quadrupole_coupling_size_MHz": 0.156, "highest_NQR_line_MHz": 0.126}, "H5": {"Vzz_1e21_V_per_m2": 3.12, "asymmetry": 0.16, "isotope": "2H", "quadrupole_coupling_size_MHz": 0.215, "highest_NQR_line_MHz": 0.17}, "H6": {"Vzz_1e21_V_per_m2": 2.71, "asymmetry": 0.02, "isotope": "2H", "quadrupole_coupling_size_MHz": 0.187, "highest_NQR_line_MHz": 0.141}, "H7": {"Vzz_1e21_V_per_m2": 2.85, "asymmetry": 0.07, "isotope": "2H", "quadrupole_coupling_size_MHz": 0.197, "highest_NQR_line_MHz": 0.151}, "H8": {"Vzz_1e21_V_per_m2": 2.84, "asymmetry": 0.2, "isotope": "2H", "quadrupole_coupling_size_MHz": 0.196, "highest_NQR_line_MHz": 0.157}, "H9": {"Vzz_1e21_V_per_m2": 2.87, "asymmetry": 0.08, "isotope": "2H", "quadrupole_coupling_size_MHz": 0.199, "highest_NQR_line_MHz": 0.153}, "H10": {"Vzz_1e21_V_per_m2": 3.45, "asymmetry": 0.14, "isotope": "2H", "quadrupole_coupling_size_MHz": 0.238, "highest_NQR_line_MHz": 0.187}, "H11": {"Vzz_1e21_V_per_m2": 2.87, "asymmetry": 0.05, "isotope": "2H", "quadrupole_coupling_size_MHz": 0.199, "highest_NQR_line_MHz": 0.151}, "O1": {"Vzz_1e21_V_per_m2": -21.9, "asymmetry": 0.71, "isotope": "17O", "quadrupole_coupling_size_MHz": 13.6, "highest_NQR_line_MHz": 3.77}, "O2": {"Vzz_1e21_V_per_m2": 12.6, "asymmetry": 0.02, "isotope": "17O", "quadrupole_coupling_size_MHz": 7.79, "highest_NQR_line_MHz": 2.34}, "O3": {"Vzz_1e21_V_per_m2": 14.5, "asymmetry": 0.64, "isotope": "17O", "quadrupole_coupling_size_MHz": 8.99, "highest_NQR_line_MHz": 2.52}, "O4": {"Vzz_1e21_V_per_m2": 12.5, "asymmetry": 0.06, "isotope": "17O", "quadrupole_coupling_size_MHz": 7.72, "highest_NQR_line_MHz": 2.32}, "O5": {"Vzz_1e21_V_per_m2": 12.2, "asymmetry": 0.05, "isotope": "17O", "quadrupole_coupling_size_MHz": 7.52, "highest_NQR_line_MHz": 2.26}, "O6": {"Vzz_1e21_V_per_m2": -21.5, "asymmetry": 0.76, "isotope": "17O", "quadrupole_coupling_size_MHz": 13.3, "highest_NQR_line_MHz": 3.67}, "N1": {"Vzz_1e21_V_per_m2": 3.9, "asymmetry": 0.88, "Vzz_axis": "at 80° to the line to its nearest atom, an H", "isotope": "14N", "quadrupole_coupling_size_MHz": 1.93, "highest_NQR_line_MHz": 1.87}, "N2": {"Vzz_1e21_V_per_m2": -5.79, "asymmetry": 0.67, "Vzz_axis": "at 87° to the line to its nearest atom, an H", "isotope": "14N", "quadrupole_coupling_size_MHz": 2.86, "highest_NQR_line_MHz": 2.62}, "N3": {"Vzz_1e21_V_per_m2": -1.69, "asymmetry": 0.5, "Vzz_axis": "at 61° to its shortest bond (to O)", "isotope": "14N", "quadrupole_coupling_size_MHz": 0.833, "highest_NQR_line_MHz": 0.729}, "S": {"Vzz_1e21_V_per_m2": -1.94, "asymmetry": 0.57, "isotope": "33S", "quadrupole_coupling_size_MHz": 3.25, "highest_NQR_line_MHz": 1.71}}}, "structure": {"cell": {"a": 8.904, "b": 13.196, "c": 10.811, "beta": 94.07}, "sites": [["C", "4a", 0, 0.0053, 0], ["C", "4a", 0.0364, 0.0922, 0.9354], ["C", "4a", 0.1012, 0.2766, 0.4127], ["C", "4a", 0.1352, 0.2833, 0.5384], ["C", "4a", 0.2488, 0.2211, 0.5907], ["C", "4a", 0.2921, 0.1521, 0.3871], ["C", "4a", 0.3044, 0.4679, 0.8413], ["C", "4a", 0.326, 0.1561, 0.5176], ["C", "4a", 0.3377, 0.4432, 0.2785], ["C", "4a", 0.3848, 0.443, 0.9531], ["C", "4a", 0.4547, 0.3819, 0.3252], ["H", "4a", 0.0141, 0.3211, 0.3636], ["H", "4a", 0.0625, 0.0138, 0.5866], ["H", "4a", 0.0765, 0.337, 0.5928], ["H", "4a", 0.153, 0.215, 0.2466], ["H", "4a", 0.1943, 0.3443, 0.8389], ["H", "4a", 0.2789, 0.222, 0.6895], ["H", "4a", 0.2719, 0.425, 0.1933], ["H", "4a", 0.33, 0.0981, 0.2136], ["H", "4a", 0.3558, 0.3748, 1.0017], ["H", "4a", 0.4514, 0.0555, 0.3374], ["H", "4a", 0.4844, 0.3142, 0.2753], ["O", "4a", 0.0319, 0.4487, 0.0117], ["O", "4a", 0.1281, 0.2331, 0.0932], ["O", "4a", 0.1942, 0.408, 0.7912], ["O", "4a", 0.2347, 0.2274, 0.8922], ["O", "4a", 0.3019, 0.0986, 0.0484], ["O", "4a", 0.4533, 0.0902, 0.6904], ["N", "4a", 0.1766, 0.213, 0.3426], ["N", "4a", 0.36, 0.0962, 0.307], ["N", "4a", 0.4446, 0.095, 0.5767], ["S", "4a", 0.1858, 0.1679, 0.9964]], "relaxed_in": "r²SCAN+rVV10", "starting_structure": "a measured one from the Crystallography Open Database"}, "ground_state": {"method": "r²SCAN+rVV10", "program": "dft", "energy_above_hull_meV_per_atom": 305, "magnetic_order": "none"}, "notes_on_the_results": {"notes": ["By Löwdin's projections, N1's p orbital along the axis of Vzz holds 1.17 electrons, and the two across it 1.40 each on average; N2's p orbital along the axis of Vzz holds 1.59 electrons, and the two across it 1.30 each on average; N3's p orbital along the axis of Vzz holds 1.12 electrons, and the two across it 1.06 each on average. These counts move charge from anions to cations, so they compare only between sites with like neighbours, and to about 0.03 electron. In our tests such counts followed large changes of a gradient, but not always those of about 10%.", "Where the asymmetry is near 1, Vzz's sign and axis say little.", "The remaining notes are on the crystal's structure and ground state.", "Its volume ends 5% smaller than in the measured structure from which it began. The calculation leaves out thermal and zero-point expansion.", "In our tests on crystals of molecules, so narrow a gap in r²SCAN+rVV10 was typically 25 to 40% narrower than HSE06's, which may itself be too narrow."]}, "run_times": {"this_property": ["r²SCAN+rVV10 single point with electric field gradients (64 atoms, 63 k-points): 28 s on 16 vCPUs (AMD EPYC).", "r²SCAN+rVV10 single point (64 atoms, 63 k-points): 42 s on 16 vCPUs (AMD EPYC).", "Together these used 19 vCPU-minutes."]}}